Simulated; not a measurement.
{"fragment": "CH3CH2CH3", "formula": "C3H8", "face": "Rh(211)", "about": "Part of a network of reactions for the thermal atomic layer deposition of Rh on itself. The slab was cut from the crystal at rev-vdW-DF2's lattice (a = 3.811 Å), and is 8.4 Å thick, with its lowest 50% of atoms held. It has (111) terraces three atoms wide, between (100) steps. In rev-vdW-DF2's tests of this slab with Cl, CO and an adatom, a finer k-mesh than the energies' moved an energy of adsorption by up to 0.02 eV (1.3%), a wider cell (where the site was the same) by 0.006 eV (0.4%), and more held layers by 0.03 eV (1.7%), where the percentages are of those energies' mean size. The clean slab has no moment in rev-vdW-DF2, but r²SCAN+rVV10 has a magnetic state that is 2 meV an atom lower, which isn't used.", "method": "Plane-wave PAW DFT. rev-vdW-DF2 made the structures and vibrations, from starts that learned potentials proposed, and r²SCAN+rVV10, optB88-vdW and RPBE are single points on those structures. optB88-vdW is close kin to rev-vdW-DF2, so their agreement shows little, and RPBE has no dispersion, so it binds large fragments too weakly. A star marks what is adsorbed. Each fragment is alone in its cell on a clean face, where a film that grows is crowded and rough. Energies are electronic, with no zero-point energy unless they say so. The slab is Rh72, with its lowest 36 atoms held, in a cell of 1.07 nm² by 25 Å, with a dipole correction. Its k-mesh is 2×2 shifted for structures and 3×3 for energies, which are extrapolated from a Gaussian smearing of 0.2 eV. Each energy had a search for lower electronic states. rev-vdW-DF2's also tested for a magnet, and the other methods have spin only where it found one. Free molecules and solids were relaxed in rev-vdW-DF2 too, in cells and meshes of their own, and each method has one cutoff for them and the slab. Atoms count as bonded within 1.22 times the sum of their covalent radii plus 0.1 Å, and hollows of different stacking aren't told apart. Wavenumbers are with the slab held still, so by the reduced mass the stretch of a bond to one of its atoms is too low, by up to about half where that atom is much the lighter.", "search": "The learned potential PET-MAD relaxed 112 starts, which were made by docking it at random sites. It then tried 64 changes to the lowest. Another learned potential relaxed 144 more starts. DFT relaxed 5 of the proposed structures.", "known_errors": ["Against 9 binding energies of H, O and small molecules on Ru, Rh and Ir, derived from measurements, the mean absolute error was 0.33 eV (29% of the mean size) in rev-vdW-DF2, 0.49 (43%) in r²SCAN+rVV10, 0.33 (29%) in optB88-vdW and 0.29 (25%) in RPBE. In rev-vdW-DF2, all of them were too strong. RPBE's error is mostly that of NH₃ and two alkanes, which it binds too weakly or not at all. In rev-vdW-DF2, 7 differences between them of over 0.2 eV (0.61 on average) were 25% off, and 100% had the right sign. So rev-vdW-DF2 missed our pass mark (0.2 eV and 25%, with differences under 50% off and 85% right in sign). Trends between faces are barely tested. No measured case had a halogen, a precursor or a large ligand, or was on Mo or a compound.", "A random 75 early fragments were searched again, about three times as hard and from another seed. In rev-vdW-DF2 that found a state over 0.1 eV lower (3% of a mean formation energy) in 6 of them, by at most 0.8 eV. The larger ones among them had had about 50 to 65 starts on PET-MAD, where later ones have 112."], "adsorption_energy_eV": {"reaction": "CH3CH2CH3(g) → CH3CH2CH3*", "rev-vdW-DF2": -0.52, "r²SCAN+rVV10": -0.76, "optB88-vdW": -0.55, "RPBE": 0.24, "range": "1.00 eV, 193% of their mean size (0.24 eV without RPBE)", "signs": "differ, but only by RPBE's"}, "formation_energy_eV": {"reaction": "3 CH4(g) → CH3CH2CH3* + 2 H2(g)", "rev-vdW-DF2": 0.81, "r²SCAN+rVV10": 0.75, "optB88-vdW": 0.78, "RPBE": 1.84, "range": "1.09 eV, 104% of their mean size (0.06 eV without RPBE)", "signs": "agree"}, "desorption": {"about": "Whole, by detailed balance with an ideal gas, assuming that every collision sticks with no barrier, on 15 sites a nm². It may react sooner. The adsorbate's atoms vibrate harmonically on a rigid slab, with imaginary modes and those under 50 cm⁻¹ raised to that, which understates the entropy of what is loosely bound.", "°C": [200, 300, 400], "rev-vdW-DF2_zero_point_change_on_adsorbing_eV": -0.02, "free_energy_of_adsorption_at_10_Pa_eV": {"rev-vdW-DF2": [0.59, 0.82, 1.05], "r²SCAN+rVV10": [0.36, 0.58, 0.81], "optB88-vdW": [0.56, 0.79, 1.02]}, "log10_rate_constant_per_s": {"rev-vdW-DF2": [10.4, 11.3, 11.8], "r²SCAN+rVV10": [7.9, 9.2, 10.1], "optB88-vdW": [10.1, 11.0, 11.6], "range": [2.5, 2.1, 1.7]}, "unbound_at_this_structure_or_too_weakly_bound_for_a_rate_in": ["RPBE"]}, "in_rev-vdW-DF2": {"bonded": "no bond to the slab", "bonds_to_the_slab_Å": "none, and the nearest contact is 2.06 Å", "own_bonds_Å": {"C1–C5": 1.53, "C5–C8": 1.53}, "bader_charge_e": 0.06, "bader_charges_e": {"C1": -0.02, "C5": 0.07, "C8": -0.02}, "work_function_eV": {"clean": 5.15, "with_it": 4.36}, "largest_move_of_a_slab_atom_Å": 0.04, "wavenumbers_cm-1": "30 50 65 104 138 143 309 314 385 759 856 865 913 1040 1092 1178 1256 1284 1308 1312 1404 1419 1436 1453 1466 2630 2637 2894 2896 2934 2972 3002 3002", "poses_and_their_eV_above_it_on_the_structures_mesh": [["no bond to the slab", 0.0], ["no bond to the slab", 0.02], ["no bond to the slab", 0.07]], "structure_Å": "C1 0.00 0.00 2.63; H2 0.58 0.65 1.94; H3 0.72 -0.56 3.23; H4 -0.58 -0.79 2.06; C5 -0.97 0.82 3.47; H6 -1.52 0.16 4.16; H7 -0.40 1.53 4.09; C8 -1.97 1.62 2.62; H9 -2.66 2.22 3.23; H10 -1.44 2.31 1.94; H11 -2.63 0.90 2.06"}, "run_times": ["a search for a fragment's poses with the learned potential PET-MAD (83 atoms): 408 s on 16 vCPUs (AMD EPYC).", "relaxations with a learned potential, and not DFT (83 atoms): 36 s on one shared H100.", "rev-vdW-DF2 relaxation of a slab, 6 runs (72 to 83 atoms): 34 to 1,050 s each on 16 vCPUs (AMD EPYC, Intel Xeon).", "rev-vdW-DF2 single point on a slab, with a search for lower electronic states, 3 runs (72 to 83 atoms): 25 to 1,547 s each on 16 vCPUs (AMD EPYC, Intel Xeon).", "r²SCAN+rVV10 single point on a slab, with a search for lower electronic states, 2 runs (72 to 83 atoms): 122 to 265 s each on 16 vCPUs (AMD EPYC, Intel Xeon).", "optB88-vdW single point on a slab, with a search for lower electronic states, 2 runs (72 to 83 atoms): 38 to 56 s each on 16 vCPUs (AMD EPYC).", "RPBE single point on a slab, with a search for lower electronic states, 2 runs (72 to 83 atoms): 29 to 178 s each on 16 vCPUs (AMD EPYC, Intel Xeon).", "rev-vdW-DF2 force constants of an adsorbate by finite differences in the DFT code, 2 runs (83 atoms): 563 to 1,380 s each on 16 vCPUs (AMD EPYC, Intel Xeon)."]}